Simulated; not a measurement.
{"formula": "SnB4O7", "space_group": "Pmn2_1", "property": "point defect", "of": {"defect": "In on Sn's site"}, "method": {"name": "r²SCAN supercell at one k-point, searched from several starting structures in PBEsol, corrected for its size, and set against HSE06's band edges", "program": "VASP 6.6.1, with our DFT code for the band edges and the permittivity, and pydefect 0.10.1 for the correction"}, "notes": ["Charges from +1 to −1 were calculated, in a supercell of 120 atoms whose images lie 9.6 Å apart. There, at one mean-value k-point, away from Γ, VASP relaxed nine defect structures with PBEsol, and then, with r²SCAN, the best at each charge that the defect held. A relaxation stops, often at its first step in the second functional, once it is predicted to gain under 4 meV more in the first or 8 meV in the second, and that gain is counted. One that runs out of steps may have up to 50 meV left. The size correction (after Kumagai and Oba) uses a static permittivity of 13 to 27 by axis.", "The remaining notes are on the crystal's structure and ground state.", "The measured crystal that matches it was made under high pressure, and may be only metastable at normal pressure.", "The gap in r²SCAN is typically 20 to 30% too narrow, by our tests."], "caution": "Some of these results are doubtful; see the notes after them.", "structure": {"cell": {"a": 10.872, "b": 4.451, "c": 4.237}, "sites": [["Sn", "2a", 0, 0.1705, 0], ["B", "4b", 0.1227, 0.6721, 0.445], ["B", "4b", 0.2489, 0.8238, 0.9143], ["O", "2a", 0, 0.768, 0.3361], ["O", "4b", 0.1382, 0.7273, 0.7744], ["O", "4b", 0.143, 0.3591, 0.3645], ["O", "4b", 0.2189, 0.8713, 0.2684]], "relaxed_in": "r²SCAN", "starting_structure": "a measured one from the Crystallography Open Database"}, "values": {"host_band_gap_eV": 4.79, "stable_charges": [1, 0, -1], "transition_levels": [{"charges": "+1/0", "above_valence_band_eV": 1.43, "below_conduction_band_eV": 3.36}, {"charges": "0/-1", "above_valence_band_eV": 2.25, "below_conduction_band_eV": 2.54}], "formation_energy_with_fermi_level_at_valence_band_top_eV": {"+1": -0.3, "0": 1.13, "-1": 3.38}, "formation_energy_with_fermi_level_in_mid_gap_eV": 0.98, "growth_for_these_energies": {"favours_the_defect": "most", "chemical_potentials_from_elements_at_0_K_eV": {"In": -0.63, "Sn": 0.0}, "in_equilibrium_with": ["elemental Sn", "solid B₂O₃ from the Materials Project", "solid InBO₃ from the Materials Project"]}, "unpaired_electrons": {"+1": 0, "0": 1, "-1": 0}, "capture_of_a_carrier": {"charge_before": 0, "captures": "electron", "zero_phonon_line_eV": 2.54, "relaxation_energy_eV": 1.24, "mean_phonon_energy_meV": 78, "huang_rhys_factor": 15.9, "classical_barrier_to_nonradiative_capture_eV": 0.34, "emission_peak_if_radiative_eV": 1.31, "emission_width_at_300_K_eV": 0.77}}, "ground_state": {"method": "r²SCAN", "program": "our DFT code", "energy_above_hull_meV_per_atom": 0, "magnetic_order": "none"}, "notes_on_the_results": {"notes": ["Aligned by the mean electrostatic potential, HSE06's valence-band top lies 0.54 eV below r²SCAN's, and its conduction-band bottom 0.20 eV above r²SCAN's, whose gap is 4.05 eV with the supercell's settings. These values leave out spin–orbit coupling, which narrows the ground state's gap by 0.05 eV. Unless it is said below, a deep level stays put while those edges move, so its depth changes by that edge's shift.", "At a charge of −1, it has 8 O at 2.50 to 3.01 Å, where Sn had 8 O at 2.29 to 3.05 Å. At a charge of 0, with one unpaired electron and 62% of the atoms' spin on one In, it has 5 O at 2.24 to 2.56 Å, where Sn had 5 O at 2.29 to 2.66 Å. At a charge of +1, it has 5 O at 2.12 to 2.33 Å, where Sn had 5 O at 2.29 to 2.66 Å.", "At a charge of 0 the defect can capture an electron from the conduction-band bottom, which frees 2.54 eV. The atoms then move, by 3.9 amu^½ Å in mass-weighted distance, and give 1.24 eV to phonons, so the emission peaks at 1.31 eV. Of that relaxation, 0.41 eV is the correction for the cell's size, mostly for the ions' polarisation beyond it. The motion and its forces are only those within the cell. By the forces that set off that motion, the phonons' mean energy is 78 meV, and so the Huang–Rhys factor is 16. That makes the band 0.73 eV wide at half its height in the cold, and 0.77 eV at 300 K. The two states' parabolas cross 0.34 eV up, which is the classical barrier to capture without light. Any error in HSE06's gap passes into these energies. Stiff modes rule the phonons' mean energy, so the Huang–Rhys factor is a lower bound. In our tests in GaN, this method's emission peaks were 0.15 to 0.9 eV too low.", "O₂ is taken as no richer than at 1000 K and 1 bar, and all else is at 0 K. With the Fermi level less than 0.30 eV above the valence-band top, or less than 1.41 eV below the conduction-band bottom, its energy is below zero, so it would form until it had pushed the Fermi level back.", "Only the nearest neighbours are listed, so longer bonds may be left out. HSE06 often makes so wide a gap too narrow, by a few tenths of an eV or, in the widest, by over 2 eV, so levels may lie further from one edge or both than is given, and one just inside the true gap may be missed. The edges' error also passes into the formation energies of charged states, and of those with a shallow or localised carrier."], "on_the_method": {"known_error": "Twenty donors' levels were 0.15 eV from measured ones on average, but the seven deeper than 0.1 eV were 0.4 off and the worst 1.4; formation energies were 0.5 eV off for Schottky and Frenkel pairs, nearly all in halides, and a like calculation of neutral oxygen vacancies was 0.8 eV off."}}, "run_times": {"this_property": ["Our DFT code, r²SCAN single point (24 atoms, 60 k-points): 15 s on 4 vCPUs (AMD EPYC).", "Our DFT code, HSE06 single point with band energies (24 atoms, 36 k-points, bands at 1 k-point): 51 s on 16 vCPUs (AMD EPYC).", "Our DFT code, r²SCAN single point with band energies (24 atoms, 147 k-points, bands at 4 k-points): 25 s on 4 vCPUs (AMD EPYC).", "Our DFT code, r²SCAN DFPT Γ-point phonons, permittivity and Born charges with their ground state (24 atoms, 60 k-points, further k-points of its own for the field's response): 56 s on 16 vCPUs (AMD EPYC).", "pydefect, finite-size charge corrections, 10 runs: 2 to 3 s each on 4 vCPUs (AMD EPYC), summing to 21 s.", "Its runs, timed or not, include those on the perfect crystal, and any on an element, but not those behind its hull of competing phases."]}}